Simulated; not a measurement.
{"film": "amorphous HfAl₂O₅", "guest": "Li", "method": "Plane-wave PAW DFT in our DFT code, at Γ, in fixed periodic cells with one added atom of the guest. Many starts were proposed by a learned potential, and r²SCAN found every structure here, with a cutoff of 330 eV, coarse grids and a held total spin. Energies are single points at those structures, with a free spin and the program's search for lower electronic states, in r²SCAN, r²SCAN+rVV10 and PBEsol at 570 eV, and in HSE06 and DD-PBE0 at 510 eV. (The cutoffs are smooth, and the program's warnings quote their upper ends, 10% higher.) Another method may prefer another site, spin or path than r²SCAN's. DD-PBE0 is PBE0 with 1/ε∞ of exact exchange, here 0.3. A full shell with a wide gap was tested for a magnetic state only in r²SCAN. There is no spin–orbit coupling, and no thermal or zero-point term. A cell's highest filled and lowest empty Kohn–Sham levels are given where they lie at the guest, shifted for its images, which can put them outside the gap.", "cells": "The film is modelled by 6 periodic cells, with no surface, which were chosen from 8 for a low energy and a wide gap. First the learned potential PET-MAD-S 1.6 quenched them from the melt at a median rate of about 70 K/ps, with springs to keep hot anions from pairing. r²SCAN, in an earlier build of our DFT code, then aged each by keeping whichever of over 100 local disturbances lowered it, and r²SCAN+rVV10 relaxed it to zero stress. This record uses 2 of them.", "check_against_measurements": "We found no measured energy of solution or charge level to check these against. Ten ions' bonds in silica, two silicate glasses and As₂Se₃ were a mean of 3.7% from those in X-ray absorption, and mostly too long, which missed our mark of 3%. The measured ions have compensating charges nearby, which these lack, and six are in a glass of another composition.", "known_errors": "Cells scatter by a median 0.14 eV, and in 10 trials another seed's first search moved the stablest energy by a mean of 0.15 eV (each about 6% of a typical one), and at worst by 0.65 eV. In cells four times as large, 9 energies at charge +1 moved by a mean of 0.02 eV (about 1%), 16 at +2 by 0.10 eV (2%), and 10 at higher charges by 0.25 eV (5%), and at worst by 0.53 eV. About a tenth of charged sites have a potential that is centred away from the guest, and can be further off. VASP's r²SCAN, at the same structures, differed from 21 energies of solution by a mean of 0.04 eV (1.5%). A search twice as hard found a site over 0.1 eV lower for 16 of 81 charges, and ended that much higher for 3. Real films have rarer and deeper sites, and other defects, than a few small cells do, and their density may differ.", "film_alone": {"atoms_in_a_cell": {"Al": 28, "Hf": 14, "O": 70}, "density_g_per_cm3": 5.83, "r²SCAN_permittivity_at_Γ_as_a_median_of_three_cells": {"static": 13.56, "optical": 3.38}, "gap_at_Γ_eV": {"r²SCAN": 4.77, "r²SCAN+rVV10": 4.72, "PBEsol": 4.12, "HSE06": 5.89, "DD-PBE0": 7.15}}, "definitions": "An energy of solution is that of moving one atom from its own crystal (bcc Li, relaxed in each semilocal method on a dense mesh), or from the vacuum, to the lowest site found in a cell. Any electrons go to or from the middle of that method's gap. A real contact sets another Fermi level, and each eV higher adds the charge × 1 eV, so a negative energy needn't mean that the metal dissolves. A charge is the whole cell's, and needn't be the guest's oxidation state. Its images are corrected by Kumagai and Oba's scheme. Charges from 0 to +1 were tried. A learned potential relaxed over 100 starts in a cell, in its voids and its bonds, and at each charge r²SCAN relaxed the lowest few and some others. The guest replaces no atom, so a slow reaction with the film could end lower. A charge has values only if r²SCAN leaves no loose electron, hole or spin in the film in at least half of the cells, though the film's own bonds may take up or give a pair of electrons. A level under 0 or over the gap lies in a band. Two of the film's atoms count as bonded up to 0.33 Å over their covalent radii's sum, unless both are Si, Ge, B or P and they share two or more N, O or C neighbours. A bond is listed as broken or made only if their distance also changes by over 0.5 Å, and a metal's contacts with metals, Si or Ge aren't listed.", "stablest_charge_at_mid-gap": {"r²SCAN": "+1", "r²SCAN+rVV10": "+1", "PBEsol": "+1", "HSE06": "+1", "DD-PBE0": "+1"}, "its_mean_energy_of_solution_eV": {"from_its_crystal": {"r²SCAN": -2.4, "r²SCAN+rVV10": -2.49, "PBEsol": -2.27}, "from_the_free_atom": {"r²SCAN": -3.98, "r²SCAN+rVV10": -4.11, "PBEsol": -3.95, "HSE06": -4.1, "DD-PBE0": -4.21}}, "references'_moments_μB": {"the_free_atom": 1.0}, "methods_agree_on": {"the_sign_from_its_crystal": true, "the_sign_from_the_free_atom": true}, "by_charge": {"+1": {"mean_from_its_crystal_eV": {"r²SCAN": -2.4, "r²SCAN+rVV10": -2.49, "PBEsol": -2.27}, "mean_from_the_free_atom_eV": {"r²SCAN": -3.98, "r²SCAN+rVV10": -4.11, "PBEsol": -3.95, "HSE06": -4.1, "DD-PBE0": -4.21}, "r²SCAN_lowest_sites": {"cell 1": {"from_its_crystal_eV": -2.48, "charge_correction_in_that_eV": 0.11, "film's_bonds_changed": {"broken": {"Al–O": 7, "Hf–O": 1}, "made": {"Al–O": 1, "Hf–O": 3}}, "neighbours_Å": "O 1.85, O 1.86, O 1.91, O 2.05", "guest's_Bader_charge_e": 0.89, "cell's_moment_μB": 0, "atoms_within_3.6_Å_of_the_guest_xyz": "O 0.99 -1.27 -0.91; O -0.17 1.68 0.77; O -1.37 0.38 -1.28; O -1.29 -1.39 0.77; O 1.93 -1.06 1.66; Al 2.34 -1.78 0.11; Hf -0.39 -2.85 -0.63; Al -0.69 1.56 2.42; Hf -1.63 2.39 -0.77; Hf -2.97 -0.42 -0.19; Al 1.11 -0.84 -2.67; O 1.86 0.91 -2.31; O -2.77 1.34 0.83; O 0.28 2.95 -1.29; Al 1.12 3.02 0.32; O 3.23 0.28 -0.15; Al -1.15 -1.70 2.52; Al 2.69 0.59 1.83; O -0.95 -0.03 3.26; O -0.47 -2.07 -2.75; O 2.28 2.25 1.48"}, "cell 2": {"from_its_crystal_eV": -2.32, "charge_correction_in_that_eV": 0.14, "film's_bonds_changed": "none", "neighbours_Å": "O 1.88, O 1.97, O 1.99, O 2.33", "guest's_Bader_charge_e": 0.9, "cell's_moment_μB": 0, "atoms_within_3.6_Å_of_the_guest_xyz": "O 0.50 0.93 1.55; O 1.10 -1.08 -1.23; O -0.95 1.12 -1.34; O -1.90 -1.30 -0.40; Hf -0.37 -2.43 -1.36; Al -2.42 -0.10 -1.77; O 0.33 -2.93 0.58; O 0.28 -1.04 2.85; O -2.37 1.33 1.59; Hf -2.08 2.44 -0.10; Hf 1.56 2.58 1.15; O -0.30 3.24 0.32; O 2.67 -1.09 1.55; O 2.02 2.48 -0.80; Al 1.80 -0.01 2.77; Hf 0.70 1.97 -2.56; Hf -1.07 0.63 3.08; O -1.32 -1.20 -2.91"}}}}, "charges_with_no_value": {"0": "In r²SCAN an electron lies in the film, away from the guest, in most or all of the cells."}, "doubts": ["Some of these results are doubtful; see the notes after them."], "notes_on_the_results": {"doubts": ["At charge +1 in cell 1, the film ends 0.44 eV lower in r²SCAN once the guest is taken out again, and that gain isn't counted."]}, "run_times": ["the guest's starting places, by geometry alone, 2 runs: 5 s each on 4 vCPUs (AMD EPYC 9755).", "relaxations with a learned potential, and not DFT, 8 runs (113 atoms): 6 to 20 s each on one shared H100.", "relaxations at each charge, in r²SCAN at the searches' cutoff, in our DFT code, 2 runs (113 atoms): 30 to 35 s each on one H100.", "single points in r²SCAN, then r²SCAN+rVV10, then PBEsol, with the search for lower states, in our DFT code, 4 runs (112 to 113 atoms): 82 to 153 s each on 8 vCPUs (AMD EPYC, AMD EPYC 9755).", "single points in HSE06, then DD-PBE0, with the search for lower states, in our DFT code, 2 runs (112 atoms): 20 to 22 s each on one H200.", "relaxations at each charge, in r²SCAN at the searches' cutoff, in our DFT code: 2 s on 4 vCPUs (AMD EPYC 9755).", "single points in HSE06, then DD-PBE0, with the search for lower states, in our DFT code, 2 runs (113 atoms): 17 to 18 s each on one H100.", "relaxations of the film with the guest taken out, in r²SCAN at the searches' cutoff, in our DFT code, 2 runs (112 atoms): 60 to 64 s each on 4 vCPUs (AMD EPYC 9755).", "single points in r²SCAN, with the search for lower states, in our DFT code (112 atoms): 71 s on 8 vCPUs (AMD EPYC 9755).", "the free atom in r²SCAN, in our DFT code (1 atoms): 29 s on 8 vCPUs (AMD EPYC).", "the free atom in r²SCAN+rVV10, in our DFT code (1 atoms): 35 s on 8 vCPUs (AMD EPYC).", "the free atom in PBEsol, in our DFT code (1 atoms): 17 s on 8 vCPUs (AMD EPYC).", "the free atom in HSE06, in our DFT code (1 atoms): 22 s on 8 vCPUs (AMD EPYC).", "the free atom in DD-PBE0, in our DFT code (1 atoms): 23 s on 8 vCPUs (AMD EPYC).", "the guest's own crystal, relaxed in r²SCAN, in our DFT code (1 atoms): 8 s on 8 vCPUs (AMD EPYC).", "the guest's own crystal, relaxed in r²SCAN+rVV10, in our DFT code (1 atoms): 10 s on 8 vCPUs (AMD EPYC).", "the guest's own crystal, relaxed in PBEsol, in our DFT code (1 atoms): 7 s on 8 vCPUs (AMD EPYC)."]}